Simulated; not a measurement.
{"formula": "AgAl2Te3Br", "space_group": "Cm", "property": "electric field gradients and quadrupole couplings", "method": {"name": "r²SCAN+rVV10", "program": "dft", "known_error": "In our tests on 74 crystals, 83 quadrupole couplings of various elements lay typically 10% from the measured ones, and within 25% four times in five, though small ones can be far off."}, "notes": ["The gradients are for atoms at rest. Vzz is the tensor's principal value of largest size. A coupling is the size of eQVzz/h, for the isotope's tabulated quadrupole moment Q (Stone, IAEA, INDC(NDS)-0833, 2021). A site's number counts its element's sites in the structure's order.", "Spin–orbit coupling is left out, which can move the gradients at and beside Te. In our tests it moved some heavy elements' by next to nothing, and Bi's in Bi₂Se₃ by over half.", "The remaining notes are on the crystal's structure and ground state.", "r²SCAN+rVV10 puts Cu's and Ag's filled d levels too high, so such a compound's gap is typically 0.6 to 1.1 eV too narrow, and can close."], "caution": "Some of these results are doubtful; see the notes after them.", "values": {"sites": {"Ag": {"Vzz_1e21_V_per_m2": -6.2, "asymmetry": 0.78}, "Al1": {"Vzz_1e21_V_per_m2": 0.54, "asymmetry": 0.45, "isotope": "27Al", "quadrupole_coupling_size_MHz": 1.9, "highest_NQR_line_MHz": 0.549}, "Al2": {"Vzz_1e21_V_per_m2": 0.82, "asymmetry": 0.82, "isotope": "27Al", "quadrupole_coupling_size_MHz": 2.9, "highest_NQR_line_MHz": 0.789}, "Te1": {"Vzz_1e21_V_per_m2": -27.5, "asymmetry": 0.45}, "Te2": {"Vzz_1e21_V_per_m2": -23.9, "asymmetry": 0.24}, "Te3": {"Vzz_1e21_V_per_m2": -24.4, "asymmetry": 0.69}, "Br": {"Vzz_1e21_V_per_m2": 27.6, "asymmetry": 0.51, "Vzz_axis": "towards a neighbouring Al", "isotope": "79Br", "quadrupole_coupling_size_MHz": 206, "highest_NQR_line_MHz": 108}}}, "structure": {"cell": {"a": 13.928, "b": 4.198, "c": 7.785, "beta": 100.01}, "sites": [["Ag", "2a", 0, 0, 0], ["Al", "2a", 0.2434, 0, 0.7239], ["Al", "2a", 0.4888, 0, 0.4761], ["Te", "2a", 0.4329, 0, 0.779], ["Te", "2a", 0.6824, 0, 0.5236], ["Te", "2a", 0.9216, 0, 0.294], ["Br", "2a", 0.2007, 0, 0.9993]], "relaxed_in": "r²SCAN+rVV10", "starting_structure": "a calculated one, made by putting other elements into a structure from the Materials Project or the Crystallography Open Database and relaxing it with the learned potential PET-OMat"}, "ground_state": {"method": "r²SCAN+rVV10", "program": "dft", "energy_above_hull_meV_per_atom": 43, "magnetic_order": "none"}, "notes_on_the_results": {"notes": ["By Löwdin's projections, Br's p orbital along the axis of Vzz holds 1.62 electrons, and the two across it 1.89 each on average. These counts move charge from anions to cations, so they compare only between sites with like neighbours, and to about 0.03 electron. In our tests such counts followed large changes of a gradient, but not always those of about 10%.", "Where the asymmetry is near 1, Vzz's sign and axis say little."]}, "run_times": {"this_property": ["r²SCAN+rVV10 single point with electric field gradients (7 atoms, 200 k-points): 35 s on 4 vCPUs (Intel Xeon).", "r²SCAN+rVV10 single point (7 atoms, 200 k-points): 52 s on 4 vCPUs (Intel Xeon).", "Together these used 5.8 vCPU-minutes."]}}